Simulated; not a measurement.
{"formula": "CoVAsO6", "space_group": "P-31c", "property": "electric field gradients and quadrupole couplings", "method": {"name": "r²SCAN+U (U = 2.3 eV on Co and 1 eV on V)", "program": "dft", "known_error": "In our tests on 74 crystals, none a known magnet or with a U, 83 quadrupole couplings lay typically 10% from the measured ones, but small ones can be far off, and in four salts with nearly degenerate d orbitals Fe's Mössbauer splittings were mostly 1.6 to 3 times too large."}, "notes": ["The gradients are for atoms at rest. Vzz is the tensor's principal value of largest size. A coupling is the size of eQVzz/h, for the isotope's tabulated quadrupole moment Q (Stone, IAEA, INDC(NDS)-0833, 2021).", "The gradients are those of the magnetic state, whose order, uneven filling of the orbitals or slight distortion can give a site a gradient or an asymmetry that the structure's symmetry forbids. Where it makes a site's atoms differ, the largest is given. An NQR line leaves out the hyperfine field of that order, which would split it.", "The remaining notes are on the crystal's structure and ground state.", "In our tests on oxides, the gap in r²SCAN with a U missed measured ones by 0.5 eV on average, and was about as often too wide as too narrow.", "r²SCAN+U can choose the wrong magnetic order, or give one to a crystal that really has none."], "caution": "Some of these results are doubtful; see the notes after them.", "values": {"sites": {"Co": {"Vzz_1e21_V_per_m2": 8.53, "asymmetry": 0.0, "isotope": "59Co", "quadrupole_coupling_size_MHz": 86.6, "highest_NQR_line_MHz": 18.6}, "V": {"Vzz_1e21_V_per_m2": 2.68, "asymmetry": 0.0, "isotope": "51V", "quadrupole_coupling_size_MHz": 3.37, "highest_NQR_line_MHz": 0.723}, "As": {"Vzz_1e21_V_per_m2": 0.28, "asymmetry": 0.0, "Vzz_axis": "along c", "isotope": "75As", "quadrupole_coupling_size_MHz": 2.1, "highest_NQR_line_MHz": 1.05}, "O": {"Vzz_1e21_V_per_m2": 7.14, "asymmetry": 0.85, "isotope": "17O", "quadrupole_coupling_size_MHz": 4.42, "highest_NQR_line_MHz": 1.2}}}, "structure": {"cell": {"a": 4.847, "c": 8.873}, "sites": [["Co", "2b", 0, 0, 0], ["V", "2c", "1/3", "2/3", 0.25], ["As", "2d", "2/3", "1/3", 0.25], ["O", "12i", 0.0071, 0.3657, 0.6365]], "relaxed_in": "r²SCAN+U (U = 2.3 eV on Co and 1 eV on V)", "starting_structure": "a calculated one from the Alexandria database"}, "ground_state": {"method": "r²SCAN+U", "program": "dft", "energy_above_hull_meV_per_atom": 72, "magnetic_order": "antiferromagnetic"}, "notes_on_the_results": {"notes": ["By Löwdin's projections, As's p orbital along the axis of Vzz holds 0.65 electrons, and the two across it 0.66 each on average. These counts move charge from anions to cations, so they compare only between sites with like neighbours, and to about 0.03 electron. In our tests an imbalance of under 0.2 electron followed the gradient poorly.", "Where the asymmetry is near 1, Vzz's sign and axis say little.", "The remaining notes are on the crystal's structure and ground state.", "The electrons with a U may settle in several states, and this is the lowest that a search found in this cell."]}, "run_times": {"this_property": ["r²SCAN+U single point with electric field gradients (18 atoms, 320 k-points, spin-polarised): 22 s on 16 vCPUs (AMD EPYC).", "r²SCAN+U single point (18 atoms, 320 k-points, spin-polarised): 28 s on 16 vCPUs (AMD EPYC).", "Together these used 13 vCPU-minutes."]}}